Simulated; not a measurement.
{"formula": "KClF4", "space_group": "I4/mcm", "property": "spin–orbit splittings at the band edges", "method": {"name": "r²SCAN with spin–orbit coupling", "program": "dft", "known_error": "In our tests on 11 semiconductors with no atom heavier than tellurium, r²SCAN's split-off energies were typically 5% under the measured ones (in Carrier and Wei, arXiv:cond-mat/0403409), while its gaps are usually too narrow, and its spin splittings have had only one test against measurement (Sakano et al., arXiv:1205.3005)."}, "notes": ["The bands, and so the gap, were made self-consistent with spin–orbit coupling, with no atom moved.", "The crystal has an inversion, which with time reversal keeps every level twofold, so no band's spins are split.", "Coordinates of k are in the reciprocal axes of the conventional cell.", "The remaining notes are on the crystal's structure and ground state.", "The gap of a halide in r²SCAN is typically 25 to 35% too narrow, by our tests."], "values": {"r²SCAN_gap_without_the_coupling_eV": 4.01, "r²SCAN_gap_with_the_coupling_eV": 4.01, "valence_top_at": "near k = (0.33, 0, 0)", "conduction_bottom_at": "zone-boundary point k = (0, 0, 1)", "valence_spin_splitting_meV": 0, "valence_spin_splitting_coefficient_α_eV_Å": 0, "conduction_spin_splitting_meV": 0, "conduction_spin_splitting_coefficient_α_eV_Å": 0}, "structure": {"cell": {"a": 6.096, "c": 10.756}, "sites": [["K", "4a", 0, 0, 0.25], ["Cl", "4d", 0, 0.5, 0], ["F", "16l", 0.1493, 0.6493, 0.1192]], "relaxed_in": "r²SCAN", "starting_structure": "a calculated one, made by putting other elements into a structure from the Materials Project or the Crystallography Open Database and relaxing it with the learned potential PET-OMat"}, "ground_state": {"method": "r²SCAN", "program": "dft", "energy_above_hull_meV_per_atom": 0, "magnetic_order": "none"}, "notes_on_the_results": {"notes": ["Without the coupling, neither edge is a threefold level that lies clear of the other bands, so no split-off energy is given."]}, "run_times": {"this_property": ["r²SCAN+SOC single point with band energies (12 atoms, 75 k-points, with a search for the band edges over many further k-points): 14 s on 16 vCPUs (Intel Xeon)."]}}